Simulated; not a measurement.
{"formula": "VRe2O9", "space_group": "Cmc2_1", "property": "Bader charges", "method": {"name": "r²SCAN+U+rVV10 (U = 1 eV on V), with Bader's analysis of the density", "program": "our DFT code", "known_error": "In our tests on over 100 crystals, our DFT code's and VASP's mean charges of an element differed by 0.01 e in the median, and by about 0.3 e at most, in perchlorates, where our DFT code's match a calculation with all the electrons."}, "notes": ["Sites are numbered by element in the order of the structure's list, and are given only where an element's atoms differ by 0.05 e or more.", "A Bader charge is not an oxidation state: in a salt it's usually smaller, and in an alloy it also counts how the atoms share the space.", "Our own script averages the atoms' charges, and gives any maximum of the density on a bond between two like atoms of a non-metal or metalloid to those atoms.", "The values leave out spin–orbit coupling.", "The remaining notes are on the crystal's structure and ground state.", "r²SCAN+U+rVV10 can choose the wrong magnetic order, or give one to a crystal that really has none.", "A U can give moments to a compound with one d electron that really has none, as it does the metal SrVO₃, and VO₂, whose ions really pair."], "values": {"mean_charges_e": {"V": 2.17, "Re": 2.99, "O": -0.9}, "charges_of_unlike_sites_e": {"O1": -0.71, "O2": -0.82, "O3": -0.93, "O4": -0.88, "O5": -0.85, "O6": -0.98, "O7": -0.99}, "mean_basin_volumes_Å3": {"V": 7.4, "Re": 11.3, "O": 16.1}}, "structure": {"cell": {"a": 5.675, "b": 14.418, "c": 8.733}, "sites": [["V", "4a", 0, 0.1153, 0], ["Re", "4a", 0, 0.2265, 0.4144], ["Re", "4a", 0, 0.4728, 0.0937], ["O", "4a", 0, 0.0623, 0.8434], ["O", "4a", 0, 0.1312, 0.5286], ["O", "4a", 0, 0.1901, 0.2268], ["O", "4a", 0, 0.3939, 0.2402], ["O", "4a", 0, 0.4158, 0.9227], ["O", "8b", 0.2491, 0.4563, 0.6063], ["O", "8b", 0.2446, 0.2119, 0.9583]], "relaxed_in": "r²SCAN+U+rVV10 (U = 1 eV on V)", "starting_structure": "a measured one from the Crystallography Open Database"}, "ground_state": {"method": "r²SCAN+U+rVV10", "program": "our DFT code", "energy_above_hull_meV_per_atom": 0, "magnetic_order": "antiferromagnetic"}, "notes_on_the_results": {"notes": ["The basins leave out 2% of the cell, where the density is under 0.001 electrons per bohr³."]}, "run_times": {"this_property": ["Our DFT code, r²SCAN+U+rVV10 single point with Bader charges (48 atoms, 72 k-points, spin-polarised): 3.9 min on 16 vCPUs (AMD EPYC)."]}}